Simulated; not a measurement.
{"formula": "YPt2In7", "space_group": "I4/mmm", "property": "plasma frequency and Fermi velocity", "method": {"name": "r²SCAN", "program": "The DFT code and BoltzTraP2 26.3.1", "known_error": "In our tests on 28 metals, its plasma frequencies missed the measured ones by 13% in the median and were mostly too high, most of all in the magnets Fe and FeSn, at 1.7 and 2.6 times the measured."}, "notes": ["BoltzTraP2 interpolated the bands from 572 irreducible k-points. The sums over the Fermi surface are at 300 K, without spin–orbit coupling. The plasma frequency is Drude's, unscreened. All electrons are taken to have one mean free path λ, which isn't calculated. Correlations that make electrons heavier are left out."], "values": {"plasma_frequency_eV": 5.55, "rms_fermi_velocity_1e5_m_per_s": 8.58, "resistivity_times_mean_free_path_1e-16_ohm_m2": 14.2, "lowest_plasma_frequency_eV": 4.38, "highest_plasma_frequency_eV": 6.05, "resistivity_times_mean_free_path_along_best_axis_1e-16_ohm_m2": 11.9, "resistivity_times_mean_free_path_along_worst_axis_1e-16_ohm_m2": 22.9}, "structure": {"cell": {"a": 4.492, "c": 23.023}, "sites": [["Y", "2a", 0, 0, 0], ["Pt", "4e", 0, 0, 0.3189], ["In", "2b", 0, 0, 0.5], ["In", "4d", 0, 0.5, 0.25], ["In", "8g", 0, 0.5, 0.1082]], "relaxed_in": "r²SCAN", "starting_structure": "a calculated one from the Alexandria database"}, "ground_state": {"method": "r²SCAN", "program": "dft", "energy_above_hull_meV_per_atom": 59, "magnetic_order": "none"}, "notes_on_the_results": {"notes": ["The plasma frequency is 6.05 eV in the ab plane and 4.38 along c, with a root mean square of 5.55. On their own k-mesh, these sums have 0.37 states per eV and atom at the Fermi level.", "The resistivity times λ is 11.9 × 10⁻¹⁶ Ω m² in the ab plane and 22.9 along c, with a harmonic mean of 14.2.", "The remaining notes are on the crystal's structure and ground state.", "The crystal lies 59 meV per atom above another structure of this formula, one built by analogy with a form of CePt₂In₇, in space group I4/mmm too but with its atoms arranged differently."]}, "run_times": {"this_property": ["r²SCAN single point with band energies (10 atoms, 243 k-points, bands at 45 k-points): 21 s on 4 vCPUs (AMD EPYC).", "r²SCAN single point with band energies, 6 runs (10 atoms, 243 k-points): from 10 s (bands at 108 k-points) to 33 s (bands at 572 k-points) on 16 vCPUs (AMD EPYC), summing to 1.9 min.", "BoltzTraP2, band interpolation and Boltzmann transport, 4 runs (10 atoms, 7 bands): from 6 s (45 irreducible k-points) to 10 s (244 irreducible k-points) on 4 vCPUs (AMD EPYC), summing to 32 s.", "Together these used 34 vCPU-minutes."]}}